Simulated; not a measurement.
{"formula": "Mg5MnRh6", "space_group": "Cmmm", "property": "altermagnetism and spin splitting", "method": {"name": "r²SCAN", "program": "dft", "known_error": "Its classing of a given order agreed with a second analysis for all 137 antiferromagnets in our tests, so it is as sure as the calculated order and structure."}, "notes": ["The remaining notes are on the crystal's structure and ground state.", "r²SCAN can give a metal moments that are too large, or that the real one lacks, and can choose the wrong order."], "values": {"is_altermagnet": false, "largest_spin_moment_within_a_sphere_μB": 3.7}, "structure": {"cell": {"a": 4.345, "b": 13.039, "c": 6.154}, "sites": [["Mg", "2a", 0, 0, 0], ["Mg", "4i", 0, 0.3333, 0], ["Mg", "4j", 0, 0.3318, 0.5], ["Mn", "2d", 0, 0, 0.5], ["Rh", "4l", 0, 0.5, 0.2584], ["Rh", "8n", 0, 0.1634, 0.2528]], "relaxed_in": "r²SCAN", "starting_structure": "a calculated one from the Alexandria database"}, "ground_state": {"method": "r²SCAN", "program": "dft", "energy_above_hull_meV_per_atom": 0, "magnetic_order": "antiferromagnetic"}, "notes_on_the_results": {"notes": ["In the calculated order, spins are opposed in all of the Mn–Mn pairs at 4.35 Å and in all at 6.15 Å. The real crystal's pattern can be another.", "It isn't an altermagnet, since a translation takes one spin's atoms to the other's, which makes the two spins' bands the same at every k-point. None of the orders that were searched is one."]}}